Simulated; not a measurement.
{"formula": "Cu2NpIrO8", "space_group": "Cmmm", "property": "relaxed structure and formation energy", "method": {"name": "r²SCAN", "program": "dft", "known_error": "On compounds of Pa to Cm in our tests, with or without rVV10, it missed over 50 measured formation enthalpies by 0.07 to 0.08 eV per atom and 147 volumes by 2.2% on average."}, "notes": ["The values with spin–orbit coupling rest on a further run, with no atom moved and the spins started along c. All the others leave it out. With Pa to Cm we haven't tested the coupling's effect on the formation energy against measurement, and it can differ much between functionals and between programs.", "The hull is built from a list of measured and predicted phases of these elements, in the same method. Most of those were relaxed by a learned potential and then loosely by DFT, which in a few left the potential's cell as it was.", "In our tests the cohesive energies of 22 transition metals missed by 0.4 eV per atom on average, and a compound carries its elements' errors in proportion.", "In our tests the cohesive energies of Th to Cm missed by up to 1 eV per atom.", "A label such as O1 counts that element's sites, in the structure's order.", "The formation energy is relative to fcc Cu, α-Np, fcc Ir and O₂ molecules.", "Our list of phases has no other structure of this formula, so none was compared.", "r²SCAN binds monovalent Cu in oxides too weakly against divalent Cu and the metal, by about 0.1 eV for each Cu atom in our test against measurement. So it makes Cu₂O unstable against CuO and Cu, though the real one is stable.", "A partly filled 5f shell has several states in r²SCAN, and a calculation can end in one that is up to 0.1 eV per atom above the lowest, with another gap and another ranking of the magnetic orders.", "The moments on neptunium are the spins alone, without the orbital moment, which opposes the spin and is usually as large or larger. The real moments on neptunium, and their order, may be quite different, or they may vanish.", "Neptunium has no stable isotope, so this crystal is radioactive.", "Without a U, r²SCAN can turn an insulating oxide or halide with moments into a metal.", "The magnetic orders were compared without spin–orbit coupling, which is strong on Ir, and can change which is lowest.", "r²SCAN can give a metal moments that are too large, or that the real one lacks, and can choose the wrong order."], "caution": "Some of these results are doubtful; see the notes after them.", "structure": {"cell": {"a": 6.41, "b": 6.543, "c": 6.31}, "sites": [["Cu", "4k", 0, 0, 0.2638], ["Np", "2b", 0.5, 0, 0], ["Ir", "2c", 0.5, 0, 0.5], ["O", "4g", 0.1958, 0, 0], ["O", "4h", 0.2067, 0, 0.5], ["O", "8n", 0, 0.2975, 0.2638]], "relaxed_in": "r²SCAN", "before_relaxation": {"source": "a calculated one from the Alexandria database", "space_group": "Cmmm", "cell": {"a": 6.419, "b": 7.373, "c": 6.144}, "sites": [["Cu", "4k", 0, 0, 0.257], ["Np", "2b", 0.5, 0, 0], ["Ir", "2c", 0.5, 0, 0.5], ["O", "4g", 0.1876, 0, 0], ["O", "4h", 0.2003, 0, 0.5], ["O", "8n", 0, 0.3196, 0.2551]]}}, "values": {"formation_energy_eV_per_atom": -1.46, "energy_above_hull_meV_per_atom": 42, "cohesive_energy_eV_per_atom": 4.96, "band_gap_eV": 0.0, "states_at_fermi_level_per_eV_per_atom": 0.16, "unenhanced_sommerfeld_coefficient_mJ_per_K2_per_mol_of_atoms": 0.38, "density_g_per_cm3": 8.59, "volume_Å3_per_atom": 11.03, "magnetic_order": "antiferromagnetic", "kind_of_order_is_decided_in_this_method": true, "net_moment_μB_per_formula_unit": 0.0, "formation_energy_with_spin_orbit_eV_per_atom": -1.464, "band_gap_with_spin_orbit_eV": 0.0, "states_at_fermi_level_with_spin_orbit_per_eV_per_atom": 0.4, "dimensions_of_bonding": 3, "is_polar": false, "nearest_neighbours_Å": {"Ir–O": 1.88, "Cu–O": 1.95, "Np–O": 1.95}, "neighbours": {"Cu": "6 O (2 at 1.95, 2 at 1.99 and 2 at 2.08 Å) [CuO₆ octahedron, angles 74 to 101°]", "Np": "6 O (2 at 1.95 and 4 at 2.13 Å) [NpO₆ octahedron, angles 77 to 103°]", "Ir": "6 O (2 at 1.88 and 4 at 1.99 Å) [IrO₆ octahedron, angles 83 to 97°]", "O1": "1 Np at 1.95 Å and 2 Cu at 2.08 Å", "O2": "1 Ir at 1.88 Å and 2 Cu at 1.99 Å", "O3": "1 Cu at 1.95 Å, 1 Ir at 1.99 Å and 1 Np at 2.13 Å"}, "shortest_distances_of_other_pairs_Å": {"Cu–Cu": 2.98, "Np–Ir": 3.15, "Cu–Ir": 3.53, "Cu–Np": 3.61}, "lowest_mixture_of_other_formulas": [{"formula": "CuNpO4", "space_group": "P2_1/c", "share_of_atoms": 0.5, "formation_energy_eV_per_atom": -2.244, "structure_is_from": "Alexandria"}, {"formula": "CuIr2O6", "space_group": "P4_2/mnm", "share_of_atoms": 0.375, "formation_energy_eV_per_atom": -0.84, "structure_is_by_analogy": true}, {"formula": "Cu3O4", "space_group": "P2_1/c", "share_of_atoms": 0.097, "formation_energy_eV_per_atom": -0.668, "structure_is_by_analogy": true}, {"formula": "O2", "space_group": "C2/m", "share_of_atoms": 0.028, "formation_energy_eV_per_atom": -0.028, "structure_is_from": "the Materials Project"}], "energy_above_that_mixture_meV_per_atom": 42}, "notes_on_the_results": {"notes": ["DFT reaches this structure both by itself and after a learned potential has taken the relaxation's first steps. No distortion of lower symmetry was looked for, except any that an order of spins or orbitals brings, so the crystal may be unstable against one.", "The states at the Fermi level are averaged over about 0.1 eV. Its bands overlap so little that this average may be what gives it most of them, so they and the Sommerfeld coefficient are only rough.", "Through its 6 O, Cu shares edges with 2 Cu, and corners with 4 Np and 4 Ir. Through its 6 O, Np shares edges with 2 Ir, and corners with 8 Cu. Through its 6 O, Ir shares edges with 2 Np, and corners with 8 Cu.", "In its magnetic order, a distortion strains the crystal by up to 0.4% and shifts atoms by up to 0.02 Å, which is averaged out in the structure that is given.", "Any gap is under 0.05 eV, as the valence and conduction bands touch or nearly do. r²SCAN puts the filled 5f levels of neptunium too high and the empty ones too low, which can close a gap.", "With spin–orbit coupling it has no gap, as the valence and conduction bands touch. Without it there is none, as they touch."]}, "run_times": {"relaxation_and_ground_state": ["The learned potential PET-OMat, first guess at the structure, which DFT may not use (12 atoms): 10 s on 4 vCPUs (Intel Xeon).", "r²SCAN single point, 17 runs (12 atoms): from 16 s (192 k-points, light settings) to 89 s (192 k-points, spin-polarised, light settings) on 4 vCPUs (Intel Xeon), summing to 16 min.", "r²SCAN single point, 48 runs (spin-polarised): from 26 s to 4.2 min (both of those: 24 atoms, 96 k-points, light settings) on 16 vCPUs (Intel Xeon), summing to 73 min.", "r²SCAN relaxation, 8 runs (spin-polarised): from 19 s (12 atoms, 108 k-points, 2 steps) to 16 min (24 atoms, 140 k-points, 8 steps) on 16 vCPUs (Intel Xeon), summing to 33 min.", "r²SCAN single point with band energies, 2 runs (24 atoms, 320 k-points, spin-polarised): 3.7 min (bands at 67 k-points) and 6.2 min (bands at 414 k-points) on 16 vCPUs (Intel Xeon).", "r²SCAN single point with density of states (24 atoms, 80 k-points, 640-point k-mesh for the density of states, spin-polarised): 75 s on 16 vCPUs (Intel Xeon).", "r²SCAN+SOC single point with density of states (24 atoms, 80 k-points, 640-point k-mesh for the density of states): 38 min on 16 vCPUs (Intel Xeon).", "r²SCAN+SOC single point with band energies (24 atoms, 80 k-points, bands at 13 k-points): 21 min on 16 vCPUs (Intel Xeon).", "Together these used 48 vCPU-hours."]}}